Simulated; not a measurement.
{"formula": "Na3NiH5", "space_group": "Cmcm", "property": "surface energy and band edges", "of": {"face": "(1 1 1)", "termination": "Na, with Na at 0.55 Å and 2 H at 0.75 Å beneath it as cut"}, "method": {"name": "r²SCAN on a slab, with HSE06 for the band edges that are marked so", "program": "dft", "known_error": "In our tests on ten faces, ionisation energies were on average 0.4 eV off in HSE06 and 0.8 in r²SCAN, and up to 1.1 and 1.7 too low (MgO), and seven faces' affinities 0.3 and 0.4 eV off on average, and up to 0.9 and 1.2; the surface energy is untested."}, "notes": ["The cut breaks 34.9 Na–H (2.23 to 2.64 Å) bonds per nm², for the two new faces together.", "The slab is bare and stoichiometric. A learned potential (PET-OMat) chose its cut and starting positions, from which r²SCAN relaxed it, with its middle held. A reconstruction may have been missed."], "values": {"surface_energy_J_per_m2": 0.42, "ionisation_energy_eV": 2.52, "electron_affinity_eV": 1.95, "ionisation_energy_hse06_eV": 3.04, "electron_affinity_hse06_eV": 1.42, "gap_at_face_eV": 0.58, "tensile_surface_stress_averaged_over_directions_N_per_m": 0.4, "outer_atoms_move_out_from_slab_middle_A": {"Na": -0.38}}, "structure": {"cell": {"a": 7.536, "b": 6.89, "c": 7.402}, "sites": [["Na", "4c", 0, 0.1723, 0.25], ["Na", "8e", 0.2919, 0, 0], ["Ni", "4c", 0, 0.7472, 0.25], ["H", "4c", 0, 0.5069, 0.25], ["H", "8f", 0, 0.2048, 0.5494], ["H", "8g", 0.2002, 0.7722, 0.25]], "relaxed_in": "r²SCAN", "starting_structure": "a calculated one from the Open Quantum Materials Database", "slab": {"atoms": 90, "thickness_A": 21.0, "surface_cell": {"a": 5.11, "b": 8.99, "gamma": 87.1}}}, "ground_state": {"method": "r²SCAN", "program": "dft", "energy_above_hull_meV_per_atom": 9, "magnetic_order": "none"}, "notes_on_the_results": {"notes": ["Another cut of this face gives 0.39 J/m².", "The remaining notes are on the crystal's structure and ground state.", "At its size, the gap in r²SCAN is typically 20 to 40% too narrow, by our tests, and can be under half the real one."]}, "run_times": {"this_property": ["The learned potential PET-OMat, first guess at the structure, which DFT may not use (18 atoms): 12 s on 4 vCPUs (Intel Xeon).", "The learned potential PET-OMat, screening and relaxations of candidate slabs, 3 runs (at most 128 atoms): from 2.0 min (1 face) to 14 min (13 faces) on 16 vCPUs (AMD EPYC), summing to 20 min.", "r²SCAN relaxation in a fixed cell, 8 runs (cell with vacuum): from 20 s (54 atoms, 12 k-points, 5 steps) to 95 s (90 atoms, 15 k-points, 6 steps) on 16 vCPUs (Intel Xeon), summing to 7.6 min.", "r²SCAN single point, 11 runs (cell with vacuum): from 14 s (54 atoms, 8 k-points) to 86 s (90 atoms, 24 k-points) on 16 vCPUs (Intel Xeon), summing to 7.0 min.", "r²SCAN single point, 4 runs: from 20 s (18 atoms, 168 k-points) to 30 s (18 atoms, 216 k-points) on 4 vCPUs (Intel Xeon), summing to 1.7 min.", "r²SCAN single point with band energies, 4 runs (cell with vacuum): from 62 s (90 atoms, 20 k-points, bands at 16 k-points) to 1.8 min (72 atoms, 24 k-points, bands at 22 k-points) on 16 vCPUs (Intel Xeon), summing to 6.2 min.", "r²SCAN single point with band energies (18 atoms, 108 k-points, bands at 1 k-point): 8 s on 4 vCPUs (Intel Xeon).", "HSE06 single point, 5 runs: from 29 s (18 atoms, 108 k-points) to 3.1 min (54 atoms, 12 k-points, cell with vacuum) on 16 vCPUs, summing to 9.2 min.", "Together these used 13 vCPU-hours.", "These runs were for 4 cuts of its faces together."]}}